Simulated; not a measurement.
{"formula": "UGeO4", "space_group": "I4_1/amd", "property": "effective masses", "method": {"name": "r²SCAN+U without spin–orbit coupling or phonons, as the bare bands' conductivity masses, averaged over each edge's carriers at 300 K", "program": "The DFT code and BoltzTraP2 26.3.1"}, "notes": ["A carrier's mass is the harmonic mean over directions.", "The distance to the next band is the least at one k-point, among the states within 0.1 eV of the edge.", "The moments are held in their order, which a real crystal may have lost at 300 K. Another order, even of nearly the same energy, can halve or double a heavy mass.", "These masses can depend strongly on the U, and with the same U two codes differed by a quarter in one of our tests. Real carriers in such a crystal may hop as small polarons, which are left out.", "In reality an actinide's 5f bands are much changed by spin–orbit coupling and by correlation, which are left out, so the figures for any edge that is made of them are only a rough guide.", "Coordinates of k are in the reciprocal axes of the conventional cell.", "The remaining notes are on the crystal's structure and ground state.", "The ground state's moments on uranium are the spins alone, without the orbital moments that spin–orbit coupling brings. The real moments on uranium, and their order, may be quite different, or they may vanish.", "In our tests on UO₂, CeO₂ and CeF₃, the gap in r²SCAN+U was about 1 to 3 eV too narrow (against the measured gaps in Chen and Kaltsoyannis, J. Phys. Chem. C 126, 11426, 2022; Lukens et al., Chemical Science, 2023; and Itoh et al., Journal of Luminescence, 2009).", "With spin–orbit coupling a gap in r²SCAN+U is usually too narrow, so it needn't be nearer the real one than the gap without.", "r²SCAN+U can choose the wrong magnetic order, or give one to a crystal that really has none."], "caution": "Some of these results are doubtful; see the notes after them.", "structure": {"origin_choice": 2, "cell": {"a": 7.098, "c": 6.523}, "sites": [["U", "4a", 0, 0.75, 0.125], ["Ge", "4b", 0, 0.25, 0.375], ["O", "16h", 0, 0.0645, 0.197]], "relaxed_in": "r²SCAN+U (U = 1 eV on uranium)", "starting_structure": "a calculated one from the Open Quantum Materials Database"}, "values": {"electron_mass_mₑ": 7.1, "electron_masses_by_direction_mₑ": {"in the ab plane": 5.5, "along c": 18}, "electron_density_of_states_mass_mₑ": 12, "effective_density_of_conduction_states_at_300_K_per_cm3": 9.9e+20, "conduction_bottom_at": "zone-boundary point k = (0.5, 0.5, 0)", "distance_to_the_next_conduction_band_of_its_spin_eV": 0.09, "hole_mass_mₑ": 15, "hole_masses_by_direction_mₑ": {"in the ab plane": 14, "along c": 16}, "hole_density_of_states_mass_mₑ": 14, "effective_density_of_valence_states_at_300_K_per_cm3": 1.4e+21, "valence_top_at": "zone-boundary point k = (0.5, 0.5, 0)", "distance_to_the_next_valence_band_of_its_spin_eV": 0.18}, "ground_state": {"method": "r²SCAN+U", "program": "dft", "energy_above_hull_meV_per_atom": 4, "magnetic_order": "antiferromagnetic"}, "notes_on_the_results": {"notes": ["The gap of these bands, 1.58 eV, is well under HSE06's, 3.07, so their edges may be other states than the real ones, or have other shapes."], "on_the_method": {"known_error": "We have no test on magnets or on bands as narrow as its electrons' and holes', whose masses depend strongly on the functional and the U, and whose real carriers often hop as small polarons."}}, "run_times": {"this_property": ["r²SCAN+U single point with band energies, 4 runs (12 atoms, 256 k-points, spin-polarised): from 14 s (bands at 40 k-points) to 66 s (bands at 226 k-points) on 16 vCPUs, summing to 2.4 min.", "r²SCAN+U single point with band energies (12 atoms, 256 k-points, bands at 7 k-points, spin-polarised): 1.8 min on 4 vCPUs (Intel Xeon).", "BoltzTraP2, band interpolation and Boltzmann transport (12 atoms, 10 bands, 245 irreducible k-points): 9 s on 4 vCPUs (Intel Xeon).", "Together these used 45 vCPU-minutes."]}}